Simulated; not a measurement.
{"step": "NBN* → BN* + N*", "face": "Ru(10-15)", "about": "Part of a survey of atoms and small clusters of C, B, Si and P, some with N or O, which a precursor or co-reactant might leave in the thermal atomic layer deposition of Ru on itself. The slab was cut from the crystal at rev-vdW-DF2's lattice (a = 2.711, c = 4.276 Å), and is 7.2 Å thick, with its lowest 50% of atoms held. It has narrow (0001) terraces, between steps of both close-packed sorts. In rev-vdW-DF2's tests of this slab with Cl, CO and an adatom, a finer k-mesh than the energies' moved an energy of adsorption by up to 0.01 eV (0.6%), a wider cell (where the site was the same) by 0.01 eV (0.6%), and more held layers by 0.13 eV (7.0%), where the percentages are of those energies' mean size.", "method": "Plane-wave PAW DFT in our DFT code. rev-vdW-DF2 made the structures and vibrations, from starts that learned potentials proposed, and r²SCAN+rVV10, optB88-vdW and RPBE are single points on those structures. optB88-vdW is close kin to rev-vdW-DF2, so their agreement shows little, and RPBE has no dispersion, so it binds large fragments too weakly. A star marks what is adsorbed. Each fragment is alone in its cell on a clean face, where a film that grows is crowded and rough. Energies are electronic, with no zero-point energy unless they say so. The slab is Ru80, with its lowest 40 atoms held, in a cell of 1.35 nm² by 22.5 Å, with a dipole correction. Its k-mesh is 2×2 shifted for structures and 3×3 for energies, which are extrapolated from a Gaussian smearing of 0.2 eV. Each energy had a search for lower electronic states. rev-vdW-DF2's also tested for a magnet, and the other methods have spin only where it found one. Wavenumbers are with the slab held still, so by the reduced mass the stretch of a bond to one of its atoms is too low, by up to about half where that atom is much the lighter. Reactants and products are each at their lowest found, and apart, from runs that aren't among those timed here. Atoms count as bonded within 1.22 times the sum of their covalent radii plus 0.1 Å, and hollows of different stacking aren't told apart.", "search": "The learned potential PET-MAD began 18 scans and 40 guesses with the bonds half made, and refined the lowest, which it also tried at 24 other places. Another learned potential climbed from 32 copies of the lowest tops. DFT tried 3 of the lowest paths, and a lower one may exist. Moves between sites and conformers are taken to be faster than the step. One calculator jumped between all these structures, which is the likely cause of any warning on its trajectory's energy.", "known_errors": ["Against 15 barriers of small molecules on Ru, Rh, Ir and NiAl, derived from measurements (three are those of functionals that match molecular beams, one of them RPBE), the mean absolute error was 0.41 eV (46% of the mean size) in rev-vdW-DF2, 0.50 (55%) in r²SCAN+rVV10, 0.35 (39%) in optB88-vdW and 0.16 (18%) in RPBE. On average rev-vdW-DF2 put the 7 from the gas 0.56 eV (77%) too low, the 5 splittings on the surface 0.29 eV (31%) too low and the 3 recombinations 0.28 eV (22%) too high. In rev-vdW-DF2, 29 differences between them of over 0.2 eV (0.87 on average) were 58% off, and 86% had the right sign. So rev-vdW-DF2 missed our pass mark (0.2 eV and 25%, with differences under 50% off and 85% right in sign). RPBE met it. Trends between faces are barely tested. No measured case had a halogen, a precursor or a large ligand, or was on Mo or a silicide.", "No measured case had B, Si, P, a bare cluster or a C–C scission, and the error in an energy of formation grows with each atom.", "A random 162 steps were searched again on PET-MAD alone, about three times as hard and from another seed. In rev-vdW-DF2 its top was over 0.1 eV lower (about 14% of a typical barrier) in 24, and that much higher in 11. Only 10 of the lower ones were converged saddles that lead to the products, and those were at most 0.5 eV lower.", "As a test of the program alone, VASP made r²SCAN+rVV10 single points on the same structures for 1099 steps of smaller fragments without spin. Its barriers differed from our DFT code's by a mean 0.004 eV (0.6% of their mean size), and by at most 0.03."], "outcome": "The top is a saddle that was converged on DFT's forces, with a negative curvature along its mode. DFT relaxations from its two sides gave the structures before and after it. Those could stop at 0.05 eV/Å, so either may be a shelf and no true minimum.", "top_above_the_reactants_eV": {"rev-vdW-DF2": 1.13, "r²SCAN+rVV10": 1.17, "optB88-vdW": 1.18, "RPBE": 1.06, "range": "0.12 eV, 11% of their mean size (0.05 eV without RPBE)"}, "reaction_energy_eV": {"rev-vdW-DF2": -0.64, "r²SCAN+rVV10": -0.72, "optB88-vdW": -0.61, "RPBE": -0.67, "range": "0.11 eV, 17% of their mean size (0.11 eV without RPBE)", "signs": "agree"}, "rates": {"about": "By transition-state theory, at kT/h over the highest in free energy of the top and the two sides, with no tunnelling, diffusion or count of equivalent paths. Where two fragments meet, a constant is per site, and is to be multiplied by both coverages. The adsorbate's atoms vibrate harmonically on a rigid slab, with imaginary modes and those under 50 cm⁻¹ raised to that, which understates the entropy of what is loosely bound.", "°C": [200, 300, 400], "forward": {"rev-vdW-DF2_zero_point_change_to_the_top_eV": -0.04, "rev-vdW-DF2_prefactor_over_the_top_at_300_°C_per_s": "4.5e+12", "log10_rate_constant_per_s": {"rev-vdW-DF2": [1.1, 3.1, 4.6], "r²SCAN+rVV10": [0.6, 2.7, 4.2], "optB88-vdW": [0.5, 2.7, 4.2], "RPBE": [1.8, 3.7, 5.1], "range": [1.3, 1.0, 0.9], "range_without_RPBE": [0.6, 0.4, 0.4]}}, "backward": {"rev-vdW-DF2_zero_point_change_to_the_top_eV": -0.03, "rev-vdW-DF2_prefactor_over_the_top_at_300_°C_per_s": "8.9e+12", "log10_rate_constant_per_s": {"rev-vdW-DF2": [-5.6, -2.3, 0.0], "r²SCAN+rVV10": [-7.0, -3.5, -1.0], "optB88-vdW": [-5.9, -2.5, -0.2], "RPBE": [-5.3, -2.1, 0.2], "range": [1.7, 1.4, 1.2], "range_without_RPBE": [1.4, 1.2, 1.0]}}}, "in_rev-vdW-DF2": {"apart": {"NBN*": "N to 3 Ru; B to 3 Ru; N to 2 Ru", "BN*": "B to 3 Ru; N to 2 Ru", "N*": "N to 3 Ru"}, "along_the_path": {"before": {"eV_against_the_top_on_the_structures_mesh": -1.05, "parting_N1–B2_Å": 1.43, "bonded": "N to 2 Ru; B to 3 Ru; N to 3 Ru"}, "top": {"eV_against_the_top_on_the_structures_mesh": 0.0, "parting_N1–B2_Å": 2.32, "bonded": "N to 2 Ru; B to 3 Ru; N to 3 Ru"}, "after": {"eV_against_the_top_on_the_structures_mesh": -0.07, "parting_N1–B2_Å": 2.94, "bonded": "N to 2 Ru; B to 3 Ru; N to 3 Ru"}}, "at_the_top": {"bonds_to_the_slab_Å": {"N1–Ru(s)": [1.86, 1.86], "B2–Ru(s)": [2.09, 2.24, 2.24], "N3–Ru(s)": [2.17, 2.18, 2.18]}, "own_bonds_Å": {"B2–N3": 1.4}, "bader_charge_e": -1.35, "bader_charges_e": {"N1": -0.81, "B2": 0.95, "N3": -1.49}, "work_function_eV": {"clean": 4.87, "with_it": 5.18}, "d_band_centre_of_the_bonded_atoms_when_clean_eV": -1.46, "largest_move_of_a_slab_atom_Å": 0.13, "wavenumbers_cm-1": "187i 236 263 334 394 454 472 610 1151", "structure_Å": "N1 0.00 0.00 1.23; B2 -2.09 -0.23 0.24; N3 -3.38 -0.37 0.76; Ru(s) 0.19 1.46 0.09; Ru(s) 0.50 -1.38 0.09; Ru(s) -1.13 -0.12 -1.62; Ru(s) -3.54 1.05 -0.89; Ru(s) -3.23 -1.79 -0.89; Ru(s) -5.36 -0.58 -0.11"}}, "run_times": ["a search for a fragment's poses with the learned potential PET-MAD (83 atoms): 361 s on 16 vCPUs (Intel Xeon).", "a search for a step's saddles with the learned potential PET-MAD (83 atoms): 825 s on 16 vCPUs (AMD EPYC).", "rev-vdW-DF2 search for a saddle and its ends in our DFT code, with the learned potential PET-MAD choosing the steps, 2 runs (83 atoms): 589 to 1,272 s each on 16 vCPUs (AMD EPYC, Intel Xeon).", "rev-vdW-DF2 relaxation of a slab in our DFT code (80 atoms): 45 s on 16 vCPUs (AMD EPYC).", "rev-vdW-DF2 single point on a slab in our DFT code, with a search for lower electronic states, 3 runs (80 to 83 atoms): 29 to 1,317 s each on 16 vCPUs (AMD EPYC, Intel Xeon).", "r²SCAN+rVV10 single point on a slab in our DFT code, with a search for lower electronic states, 2 runs (80 to 83 atoms): 156 to 196 s each on 16 vCPUs (AMD EPYC).", "optB88-vdW single point on a slab in our DFT code, with a search for lower electronic states, 2 runs (80 to 83 atoms): 54 to 59 s each on 16 vCPUs (AMD EPYC).", "RPBE single point on a slab in our DFT code, with a search for lower electronic states, 2 runs (80 to 83 atoms): 37 to 49 s each on 16 vCPUs (AMD EPYC).", "searches for saddles and their ends with a learned potential, and not DFT (83 atoms): 22 s on one shared H100.", "rev-vdW-DF2 force constants of an adsorbate by finite differences in our DFT code (83 atoms): 1,199 s on 16 vCPUs (Intel Xeon)."]}